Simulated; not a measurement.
{"material": "amorphous Ta₀.₈Y₀.₂O₂.₃ on GaN", "family": "amorphous insulators on GaN and silicon carbide", "design": {"channel": "GaN", "host": "Ta", "guest": "Y", "share": 0.2, "nitrogen": 0}, "what": "one cell of amorphous Ta₀.₈Y₀.₂O₂.₃", "formula": "Ta24Y6O69", "method": "Quenched from the melt with the learned potential PET-MAD, which also gave the vibrations, and relaxed with its cell in r²SCAN (our DFT code). The gap with vibrations is from one snapshot, so its difference from the gap at rest is noisy. A gap is at Γ. It passes over one filled level for every 20 anions, and up to as many empty ones that are spread over fewer than ten atoms. The optical permittivity is from r²SCAN in VASP.", "check_against_measurements": {"summary": "Barriers for holes were compared with 18 photoemission values from three groups, mostly of simple oxides on GaN. A change of insulator within one group's values was 0.63 eV off, against 1.03 eV for predicting no change, but among the metal oxides alone it was hardly better than predicting no change. Barriers for electrons failed the same check (1.6 eV off, no better than no change), and oxynitrides, the interface's own dipole and the other properties are unchecked.", "properties": {"barrier for holes": {"bar": "missed, with an error in a change of 0.63 eV, where 0.5 was allowed and predicting no change gives 1.03", "least_change_taken_as_resolved": "0.65 eV"}}, "failed": {"barrier for electrons": "an error in a change of 1.63 eV, against a bar of 0.50 and 1.60 for predicting no change"}}, "known_limit": "Against 12 measured cases on GaN and SiC, ten of this method's conduction edges were within about 0.8 eV, as often high as low. MgO's was about 3 eV too low, and that of an oxide of Al and Ti 1.5 eV too high. So a change in the barrier for electrons between insulators was no better than predicting none.", "caveats": ["By our own rule, a cell is partly crystallised if its cations' strongest Bragg peak is over half a perfect crystal's. Glassy ones have 0.15 to 0.4 of it, and some lie between.", "The hybrid's gaps of these glasses can miss those of real films by about 2 eV either way. Silica's is 9.9 eV against a measured 8.9 (Afanas'ev and Stesmans, 2000), and MgO's barriers on GaN are 2.3 eV for holes and 0.1 for electrons, against a measured 1.2 and 2.8 (Supardan and colleagues, 2019)."], "quench_ps": 13.8, "partly_crystallised": false, "density_g_cm3": 6.951, "optical_permittivity_zz": 3.937, "gap_ev": {"r2scan": 4.088, "hse06": 5.15, "dielectric_dependent_pbe0": 5.956, "dielectric_dependent_pbe0_with_vibrations": 5.533}, "cations": {"Ta": {"anions_around": 5.708, "median_bond_angstrom": 1.967}, "Y": {"anions_around": 6.833, "median_bond_angstrom": 2.318}}, "largest_force_left_ev_angstrom": 0.059, "structure_from_learned_potential": {"lattice_angstrom": [[11.354, 0.0, 0.0], [0.0, 11.354, 0.0], [0.0, 0.0, 11.354]], "sites_fractional": [["O", 0.2633, 0.2991, 0.818], ["Ta", 0.47, 0.9688, 0.185], ["Ta", 0.6999, 0.8073, 0.6712], ["O", 0.4519, 0.6554, 0.0729], ["O", 0.6524, 0.6578, 0.6478], ["O", 0.11, 0.794, 0.7271], ["O", 0.6513, 0.9238, 0.5546], ["Ta", 0.8043, 0.3304, 0.4785], ["O", 0.2816, 0.2133, 0.0907], ["O", 0.9788, 0.0134, 0.6658], ["Ta", 0.2198, 0.0022, 0.2817], ["O", 0.8199, 0.2928, 0.6438], ["O", 0.1301, 0.4403, 0.0659], ["O", 0.5383, 0.8773, 0.0551], ["O", 0.8045, 0.5299, 0.1416], ["Ta", 0.2356, 0.4977, 0.3913], ["O", 0.8473, 0.9958, 0.3998], ["O", 0.9899, 0.7685, 0.3884], ["Ta", 0.1382, 0.2856, 0.1587], ["O", 0.4669, 0.708, 0.4758], ["O", 0.4698, 0.6111, 0.849], ["Ta", 0.6898, 0.0266, 0.4281], ["O", 0.2175, 0.6505, 0.5079], ["O", 0.924, 0.4446, 0.9589], ["Y", 0.5185, 0.3429, 0.4244], ["O", 0.1675, 0.1902, 0.6567], ["O", 0.3782, 0.0579, 0.3034], ["O", 0.3637, 0.9344, 0.5669], ["Ta", 0.4335, 0.2662, 0.1], ["O", 0.5161, 0.1103, 0.0847], ["Ta", 0.7754, 0.5556, 0.9733], ["O", 0.9904, 0.2364, 0.8214], ["O", 0.2131, 0.0279, 0.8485], ["O", 0.0871, 0.9311, 0.1849], ["O", 0.6113, 0.9993, 0.2907], ["O", 0.6387, 0.4062, 0.5691], ["O", 0.4927, 0.056, 0.8469], ["Ta", 0.4693, 0.6614, 0.2356], ["O", 0.303, 0.9546, 0.1291], ["O", 0.8039, 0.6312, 0.3906], ["O", 0.0676, 0.5448, 0.3662], ["Y", 0.3743, 0.9402, 0.756], ["Ta", 0.9615, 0.8735, 0.74], ["O", 0.6562, 0.2044, 0.7777], ["O", 0.5191, 0.4114, 0.7646], ["Ta", 0.2743, 0.3326, 0.6363], ["Ta", 0.93, 0.2787, 0.9799], ["O", 0.64, 0.6936, 0.2213], ["Ta", 0.0664, 0.5713, 0.987], ["O", 0.4028, 0.2615, 0.5761], ["O", 0.7785, 0.2325, 0.9788], ["Ta", 0.1798, 0.6391, 0.6851], ["O", 0.5576, 0.8295, 0.7855], ["O", 0.8923, 0.4649, 0.5021], ["Y", 0.0364, 0.1341, 0.5249], ["O", 0.092, 0.1936, 0.0012], ["O", 0.3176, 0.6065, 0.291], ["O", 0.6687, 0.1845, 0.4618], ["O", 0.7458, 0.4744, 0.8241], ["O", 0.1509, 0.1606, 0.2708], ["Y", 0.4727, 0.579, 0.6381], ["Ta", 0.6849, 0.3553, 0.7236], ["O", 0.0292, 0.6071, 0.6174], ["Y", 0.1705, 0.8836, 0.9983], ["O", 0.9163, 0.2319, 0.4213], ["Ta", 0.9643, 0.9036, 0.3044], ["O", 0.3807, 0.4216, 0.0395], ["Ta", 0.3308, 0.791, 0.4968], ["Ta", 0.1509, 0.1819, 0.8343], ["O", 0.2501, 0.8583, 0.3654], ["Ta", 0.9605, 0.6148, 0.4646], ["Ta", 0.4933, 0.4624, 0.9278], ["Ta", 0.7135, 0.5556, 0.2775], ["O", 0.3492, 0.8228, 0.9125], ["O", 0.6215, 0.4901, 0.0222], ["O", 0.6866, 0.6999, 0.9568], ["O", 0.1386, 0.7008, 0.0488], ["Ta", 0.5016, 0.7625, 0.9372], ["O", 0.4543, 0.8237, 0.268], ["O", 0.8575, 0.8714, 0.1883], ["Y", 0.814, 0.8524, 0.001], ["O", 0.9124, 0.6619, 0.9717], ["O", 0.8637, 0.789, 0.6149], ["O", 0.328, 0.7337, 0.674], ["O", 0.9694, 0.2866, 0.1478], ["Ta", 0.6144, 0.1269, 0.925], ["O", 0.129, 0.5738, 0.8373], ["O", 0.4806, 0.2915, 0.2484], ["O", 0.7952, 0.8577, 0.8022], ["O", 0.3794, 0.4693, 0.4807], ["O", 0.2872, 0.4999, 0.6898], ["O", 0.9894, 0.9003, 0.9068], ["O", 0.7172, 0.0106, 0.9646], ["O", 0.5434, 0.5213, 0.3073], ["O", 0.1717, 0.3742, 0.5127], ["O", 0.7169, 0.393, 0.3457], ["O", 0.0824, 0.0003, 0.401], ["O", 0.5365, 0.2884, 0.9613], ["O", 0.2225, 0.3826, 0.2735]]}, "structure_after_r2scan": {"lattice_angstrom": [[11.601, 0.103, -0.14], [0.103, 11.356, 0.135], [-0.14, 0.135, 10.847]], "sites_fractional": [["O", 0.3082, 0.2879, 0.827], ["Ta", 0.4476, 0.9649, 0.2007], ["Ta", 0.6618, 0.8243, 0.6983], ["O", 0.4452, 0.661, 0.0959], ["O", 0.6506, 0.6755, 0.6509], ["O", 0.1456, 0.818, 0.7008], ["O", 0.6411, 0.9301, 0.5609], ["Ta", 0.8164, 0.3434, 0.4984], ["O", 0.2631, 0.2301, 0.0637], ["O", 0.9981, 0.0223, 0.6397], ["Ta", 0.1978, 0.9969, 0.2782], ["O", 0.818, 0.2715, 0.6622], ["O", 0.1112, 0.427, 0.0253], ["O", 0.5199, 0.88, 0.068], ["O", 0.8322, 0.557, 0.1421], ["Ta", 0.2243, 0.4904, 0.4029], ["O", 0.8332, 0.985, 0.3919], ["O", 0.9788, 0.7562, 0.3545], ["Ta", 0.1211, 0.2877, 0.1535], ["O", 0.4752, 0.6754, 0.4613], ["O", 0.4867, 0.6076, 0.8602], ["Ta", 0.6861, 0.0298, 0.4289], ["O", 0.2364, 0.647, 0.5011], ["O", 0.9149, 0.4739, 0.9272], ["Y", 0.5302, 0.3313, 0.435], ["O", 0.2035, 0.1787, 0.6701], ["O", 0.3527, 0.0529, 0.3115], ["O", 0.3751, 0.9229, 0.5474], ["Ta", 0.4179, 0.2693, 0.0995], ["O", 0.4787, 0.1049, 0.0847], ["Ta", 0.7745, 0.5745, 0.9739], ["O", 0.0446, 0.2839, 0.8038], ["O", 0.2071, 0.0243, 0.8654], ["O", 0.0726, 0.9375, 0.1688], ["O", 0.5897, 0.0062, 0.2956], ["O", 0.6516, 0.3992, 0.5851], ["O", 0.444, 0.0503, 0.8385], ["Ta", 0.4736, 0.6456, 0.2729], ["O", 0.2885, 0.945, 0.1299], ["O", 0.8052, 0.6219, 0.3915], ["O", 0.0678, 0.5453, 0.3926], ["Y", 0.3365, 0.9242, 0.7423], ["Ta", 0.9879, 0.8769, 0.7077], ["O", 0.6198, 0.1843, 0.7686], ["O", 0.5174, 0.3993, 0.7692], ["Ta", 0.3106, 0.3219, 0.6424], ["Ta", 0.9498, 0.3066, 0.9453], ["O", 0.6323, 0.6925, 0.24], ["Ta", 0.0544, 0.5846, 0.9855], ["O", 0.4268, 0.2351, 0.581], ["O", 0.8031, 0.267, 0.8994], ["Ta", 0.2038, 0.6389, 0.6889], ["O", 0.5317, 0.8419, 0.7954], ["O", 0.8887, 0.4795, 0.5441], ["Y", 0.0775, 0.1602, 0.5095], ["O", 0.0724, 0.1813, 0.9993], ["O", 0.3239, 0.5783, 0.296], ["O", 0.6799, 0.1876, 0.461], ["O", 0.7011, 0.4741, 0.8496], ["O", 0.1455, 0.1667, 0.2781], ["Y", 0.4848, 0.5688, 0.6443], ["Ta", 0.6909, 0.3275, 0.7497], ["O", 0.0641, 0.5901, 0.6276], ["Y", 0.161, 0.864, 0.9982], ["O", 0.9325, 0.2524, 0.4387], ["Ta", 0.951, 0.9035, 0.2922], ["O", 0.4019, 0.4292, 0.0367], ["Ta", 0.3442, 0.7839, 0.4724], ["Ta", 0.1826, 0.1882, 0.8549], ["O", 0.2243, 0.8535, 0.368], ["Ta", 0.9549, 0.6289, 0.4846], ["Ta", 0.5277, 0.459, 0.9358], ["Ta", 0.7204, 0.5517, 0.2691], ["O", 0.3347, 0.8066, 0.9151], ["O", 0.6385, 0.5051, 0.0632], ["O", 0.6845, 0.7189, 0.9447], ["O", 0.1085, 0.691, 0.0921], ["Ta", 0.484, 0.7575, 0.9591], ["O", 0.4302, 0.8193, 0.2998], ["O", 0.8466, 0.8911, 0.164], ["Y", 0.8222, 0.867, 0.9709], ["O", 0.9069, 0.6813, 0.9532], ["O", 0.9299, 0.7645, 0.5887], ["O", 0.3532, 0.7269, 0.6628], ["O", 0.958, 0.3027, 0.1299], ["Ta", 0.5668, 0.1092, 0.9176], ["O", 0.147, 0.6324, 0.8592], ["O", 0.4478, 0.2842, 0.2601], ["O", 0.8096, 0.8635, 0.7569], ["O", 0.3804, 0.4449, 0.5059], ["O", 0.2929, 0.497, 0.7062], ["O", 0.9969, 0.8932, 0.8851], ["O", 0.6869, 0.0056, 0.9408], ["O", 0.5544, 0.5019, 0.3151], ["O", 0.1893, 0.3476, 0.5118], ["O", 0.7381, 0.3934, 0.3465], ["O", 0.0628, 0.0008, 0.3922], ["O", 0.5543, 0.2796, 0.9835], ["O", 0.1904, 0.3951, 0.2627]]}, "run_times": ["r²SCAN and HSE06 on the channel's crystal in our DFT code (4 atoms): 11 s on 16 vCPUs (Intel Xeon).", "melt, quench and vibrations of the glass with PET-MAD, 6 runs (99 atoms): 1,159 to 2,492 s each on 4 vCPUs (AMD EPYC, Intel Xeon).", "r²SCAN relaxation of the glass in our DFT code, 6 runs (99 atoms): 208 to 518 s each on 16 vCPUs (AMD EPYC, Intel Xeon).", "levels of the glass in our DFT code, once with HSE06 and twice with dielectric-dependent PBE0, 6 runs (99 atoms): 199 to 825 s each on 16 vCPUs (AMD EPYC, Intel Xeon).", "melt and quench of the insulator on the channel with PET-MAD, 10 runs (276 atoms): 1,174 to 1,927 s each on 16 vCPUs (AMD EPYC).", "r²SCAN relaxation of the stack in our DFT code, 10 runs (366 atoms): 521 to 1,142 s each on 16 vCPUs (Intel Xeon)."]}